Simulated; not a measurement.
{"material": "amorphous Ge₅Te₈₀Se₁₅", "nominal_atomic_percent": {"Ge": 5.0, "Se": 15.0, "Te": 80.0}, "how_its_cells_were_made": "A learned potential (a NEP) cooled 6 melts of about 100 atoms (starting temperature 1200 K) at 0.7 K/ps, under 0.3 GPa, and another, PET-MAD, annealed them. VASP, in r²SCAN+rVV10 without spin, then relaxed each glass's atoms and volume at 0 K. The melts were cooled under a load, which was chosen to bring six trial glasses near their measured densities. So fast a quench leaves more disorder than a real glass has, and the composition may really crystallise or unmix.", "cell": "Number 4 of 6. One cell's values scatter about the glass's.", "atoms_in_the_cell": {"Ge": 5, "Se": 15, "Te": 80}, "structure": {"method": "A learned potential's quench, last relaxed in r²SCAN+rVV10 by our DFT code.", "cubic_cell_side_angstrom": 15.324, "positions_angstrom": {"Ge": [[14.2, 12.2, 13.89], [10.3, 0.92, 13.8], [0.49, 9.67, 5.31], [2.19, 13.54, 0.01], [13.32, 8.45, 3.8]], "Se": [[8.02, 0.35, 14.36], [13.01, 6.36, 2.65], [15.29, 9.52, 3.01], [1.26, 6.06, 8.08], [14.92, 13.66, 12.16], [13.96, 8.32, 6.12], [11.62, 2.79, 4.84], [13.13, 10.26, 12.99], [14.92, 5.53, 13.92], [9.89, 2.74, 3.22], [1.71, 2.26, 15.25], [11.43, 9.78, 3.36], [9.87, 6.95, 14.0], [12.55, 13.14, 0.04], [0.27, 11.99, 5.74]], "Te": [[6.34, 7.77, 14.44], [12.13, 5.17, 8.38], [4.13, 1.76, 0.59], [4.01, 0.94, 8.83], [4.16, 9.41, 14.83], [15.14, 10.42, 9.46], [4.0, 0.68, 3.21], [7.65, 2.46, 0.42], [6.51, 13.25, 4.29], [0.87, 11.3, 15.3], [11.03, 8.6, 0.99], [7.54, 10.07, 1.83], [3.38, 8.71, 2.08], [13.92, 3.17, 7.83], [10.07, 13.13, 6.27], [4.05, 2.28, 11.78], [2.28, 8.18, 9.07], [10.02, 7.98, 9.83], [13.7, 1.94, 3.59], [1.71, 4.91, 2.87], [0.99, 0.76, 9.35], [4.46, 10.75, 4.97], [12.57, 14.62, 3.88], [1.37, 12.23, 8.05], [9.89, 3.08, 12.27], [6.28, 13.49, 7.28], [11.94, 7.38, 11.71], [11.61, 10.88, 6.52], [1.29, 8.0, 11.76], [13.12, 12.16, 10.41], [8.11, 5.68, 10.33], [8.8, 11.98, 3.41], [8.45, 10.65, 14.64], [11.75, 1.68, 0.53], [4.19, 10.04, 11.46], [6.19, 13.88, 0.73], [13.5, 8.77, 15.09], [8.91, 14.16, 11.07], [4.78, 2.96, 4.75], [3.51, 13.96, 13.04], [13.0, 4.34, 12.67], [11.84, 14.72, 7.88], [8.5, 1.43, 10.07], [4.39, 4.93, 10.78], [6.4, 12.36, 13.78], [3.87, 12.93, 1.94], [1.61, 5.28, 12.32], [1.34, 1.81, 11.93], [5.8, 10.74, 7.52], [7.12, 1.79, 5.84], [10.88, 10.78, 9.19], [8.41, 8.48, 6.27], [6.25, 6.88, 3.08], [6.03, 7.48, 9.51], [13.74, 1.84, 13.96], [14.54, 5.01, 4.24], [11.42, 14.51, 12.21], [2.1, 12.05, 11.57], [7.04, 4.0, 13.5], [4.74, 5.36, 14.54], [13.98, 6.56, 9.95], [3.44, 14.71, 6.45], [5.48, 13.87, 10.1], [0.93, 0.69, 5.81], [14.03, 13.09, 2.16], [8.96, 6.36, 2.73], [3.18, 4.25, 8.27], [9.9, 6.36, 5.33], [8.05, 4.16, 8.08], [0.49, 0.07, 0.92], [10.22, 1.58, 7.81], [10.82, 4.78, 14.75], [2.82, 8.61, 5.85], [1.65, 6.83, 0.93], [13.46, 1.39, 9.92], [1.63, 3.32, 5.75], [6.59, 11.22, 10.63], [6.08, 7.0, 6.8], [5.14, 4.49, 2.06], [8.5, 0.62, 3.76]]}}, "density": {"method": "The volume that VASP's r²SCAN+rVV10 gave after the learned potential's quench.", "known_error": "It was about 4% under the measured density in 32 chalcogenide glasses and films.", "g_per_cm3": 5.42}, "thermal_conductivity": {"method": "Calculated by the harmonic theory of Allen and Feldman, in r²SCAN+rVV10 without spin, by our plane-wave PAW DFT code. That relaxed the cell's atoms again at its volume, to 0.003 eV/Å, and found its force constants by perturbation theory, at 300 eV and Γ. They were interpolated to 4×4×4 wavevectors. The long-ranged forces of the Born charges are left out in this cell, where the filled and empty levels at that k-point, which may be a defect's, lie within 0.5 eV, and the levels there are smeared by 0.05 eV. A mode's diffusivity sums its couplings to the others by the heat flux, and we gave that sum's delta function a Gaussian's standard deviation of 0.26 meV, which is four spacings of the lower half of the modes. The modes have Bose–Einstein statistics, and the structure is frozen at every temperature. Anharmonicity, the long free paths of sound waves, any electrons' heat and a film's interfaces are left out.", "known_error": "It usually reads low, and it failed its check on changes. For about 35 chalcogenide glasses and films at room temperature, it gave a median of about 0.75 of the measured value, and 0.6 to 1.15 for eight in ten. Most bulk selenides read about 0.7, as did Ge₂Sb₂Te₅, the best-measured film, while one laboratory's films and two Te-rich glasses mostly read high. It followed the changes among bulk Ge–Ga–Se glasses, but among like tellurides it did worse than assuming none. Other temperatures are unchecked, and many such glasses soften or crystallise below 600 K.", "at_300_k_w_per_m_k": 0.128, "along_x_y_and_z_at_300_k_w_per_m_k": [0.128, 0.13, 0.125], "by_temperature_w_per_m_k": {"100 K": 0.122, "150 K": 0.125, "200 K": 0.127, "250 K": 0.127, "300 K": 0.128, "400 K": 0.128, "500 K": 0.128, "600 K": 0.128}}, "run_times": ["r²SCAN+rVV10 relaxation, perturbation theory and Allen–Feldman sums in our DFT code (100 atoms): 3,327 s on 16 vCPUs (AMD EPYC)."]}